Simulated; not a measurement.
{"formula": "Ti2TaSb", "space_group": "Ama2", "property": "plasma frequency and Fermi velocity", "method": {"name": "r²SCAN", "program": "The DFT code and BoltzTraP2 26.3.1", "known_error": "In our tests on 28 metals, its plasma frequencies missed the measured ones by 13% in the median and were mostly too high, most of all in the magnets Fe and FeSn, at 1.7 and 2.6 times the measured."}, "notes": ["BoltzTraP2 interpolated the bands from 596 irreducible k-points. The sums over the Fermi surface are at 300 K, without spin–orbit coupling. The plasma frequency is Drude's, unscreened. All electrons are taken to have one mean free path λ, which isn't calculated. Correlations that make electrons heavier are left out.", "These are the figures of the magnetic order that is given, and can change much with that order.", "The remaining notes are on the crystal's structure and ground state.", "r²SCAN can give a metal moments that are too large, or that the real one lacks, and can choose the wrong order."], "structure": {"cell": {"a": 5.225, "b": 7.418, "c": 7.408}, "sites": [["Ti", "4a", 0, 0, 0], ["Ti", "4b", 0.25, 0.1296, 0.389], ["Ta", "4b", 0.25, 0.3809, 0.1365], ["Sb", "4b", 0.25, 0.2575, 0.7592]], "relaxed_in": "r²SCAN", "starting_structure": "a calculated one from the Open Quantum Materials Database"}, "values": {"plasma_frequency_eV": 2.82, "rms_fermi_velocity_1e5_m_per_s": 2.55, "resistivity_times_mean_free_path_1e-16_ohm_m2": 17.2, "lowest_plasma_frequency_eV": 2.74, "highest_plasma_frequency_eV": 2.88, "resistivity_times_mean_free_path_along_best_axis_1e-16_ohm_m2": 16.6, "resistivity_times_mean_free_path_along_worst_axis_1e-16_ohm_m2": 17.8, "spin_polarisation_of_current_percent": -11}, "ground_state": {"method": "r²SCAN", "program": "dft", "energy_above_hull_meV_per_atom": 83, "magnetic_order": "ferromagnetic"}, "notes_on_the_results": {"notes": ["The plasma frequency is 2.88 eV along c, 2.83 along b and 2.74 along a, with a root mean square of 2.82.", "The resistivity times λ is 16.6 × 10⁻¹⁶ Ω m² along c, 17.3 along b and 17.8 along a, with a harmonic mean of 17.2.", "The mean plasma frequency is 1.88 eV for the majority spin and 2.10 eV for the minority spin, which add in squares. In these sums the two spins have 0.27 and 0.57 states per eV and atom, with root-mean-square velocities of 2.98 and 2.31 × 10⁵ m/s. With one relaxation time, the current's spin polarisation is 11%, in favour of the minority spin."]}, "run_times": {"this_property": ["r²SCAN single point with band energies, 5 runs (8 atoms, 600 k-points, spin-polarised): from 50 s (bands at 93 k-points) to 84 s (bands at 320 k-points) on 16 vCPUs (Intel Xeon), summing to 5.2 min.", "BoltzTraP2, band interpolation and Boltzmann transport, 3 runs (8 atoms): from 5 s (17 bands, 250 irreducible k-points) to 6 s (16 bands, 93 irreducible k-points) on 4 vCPUs (AMD EPYC), summing to 16 s.", "Together these used 84 vCPU-minutes."]}}